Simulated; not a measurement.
{"formula": "Ba2ScCl7", "space_group": "P2_1", "property": "band gap", "method": {"name": "HSE06, without phonons or spin–orbit coupling, but for the values that name the coupling", "program": "dft"}, "structure": {"cell": {"a": 6.849, "b": 13.428, "c": 12.022, "beta": 95.34}, "sites": [["Ba", "2a", 0.1986, 0, 0.2704], ["Ba", "2a", 0.2273, 0.7687, 0.885], ["Ba", "2a", 0.251, 0.4158, 0.3794], ["Ba", "2a", 0.2658, 0.1763, 0.7529], ["Sc", "2a", 0.2854, 0.7092, 0.458], ["Sc", "2a", 0.3113, 0.4745, 0.9522], ["Cl", "2a", 0.0096, 0.8308, 0.4131], ["Cl", "2a", 0.0229, 0.5771, 0.9779], ["Cl", "2a", 0.0393, 0.5862, 0.4984], ["Cl", "2a", 0.0689, 0.3368, 0.8973], ["Cl", "2a", 0.1241, 0.9661, 0.7685], ["Cl", "2a", 0.1325, 0.2184, 0.2725], ["Cl", "2a", 0.2533, 0.6484, 0.2607], ["Cl", "2a", 0.2923, 0.5404, 0.7586], ["Cl", "2a", 0.3684, 0.7774, 0.6421], ["Cl", "2a", 0.3811, 0.4037, 0.1377], ["Cl", "2a", 0.4258, 0.8623, 0.1084], ["Cl", "2a", 0.4452, 0.0822, 0.5173], ["Cl", "2a", 0.4625, 0.1172, 0.9978], ["Cl", "2a", 0.4861, 0.3386, 0.6079]], "relaxed_in": "r²SCAN+rVV10", "starting_structure": "a calculated one from the Materials Project"}, "values": {"band_gap_eV": 5.06, "gap_type": "direct", "valence_top_at": "Γ", "conduction_bottom_at": "Γ", "least_direct_gap_eV": 5.06, "band_gap_with_spin_orbit_eV": 5.06}, "ground_state": {"method": "r²SCAN+rVV10", "program": "dft", "energy_above_hull_meV_per_atom": 8, "band_gap_eV": 3.94, "magnetic_order": "none"}, "notes_on_the_results": {"notes": ["Spin–orbit coupling doesn't change the gap in r²SCAN on this structure, and so is taken not to change HSE06's."], "on_the_method": {"known_error": "In our tests on ten ionic halides to which it gave 4 to 6 eV, HSE06 was 1.1 to 2.6 eV narrower than the measured band gap."}}, "run_times": {"this_property": ["HSE06 single point with band energies (40 atoms, 6 k-points, bands at 6 k-points): 48 s on 32 vCPUs (AMD EPYC).", "r²SCAN single point, 2 runs (40 atoms): 12 s (12 k-points) and 29 s (45 k-points) on 16 vCPUs.", "r²SCAN single point with band energies, 2 runs (40 atoms, 12 k-points): 18 s (bands at 10 k-points) and 40 s (bands at 32 k-points) on 16 vCPUs (AMD EPYC).", "r²SCAN+SOC single point with band energies (40 atoms, 12 k-points, with a search for the band edges over many further k-points): 7.8 min on 16 vCPUs (AMD EPYC).", "Together these used 2.9 vCPU-hours.", "Of these, the runs added for a study of the band edges with spin–orbit coupling (methods run: r²SCAN, r²SCAN+SOC) used 2.5 vCPU-hours.", "A calculation may also rest on runs that weren't added for it."]}}